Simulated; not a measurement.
{"formula": "CsHfS3", "space_group": "C2/c", "property": "orbital make-up of the electronic states", "method": {"name": "r²SCAN+rVV10, with Löwdin's projections of the states", "program": "our DFT code", "known_error": "In our tests on 61 crystals, our DFT code and VASP agreed within 0.05 eV on a centre and 1 point on a share nine times in ten, but another choice of orbitals often changes a share by 10 to 60% of itself, and typically moves a centre by 0.1 eV, or by 0.3 for an early metal's d and 0.7 for a metal's p."}, "notes": ["Our DFT code projects the states on free atoms' orbitals, made orthogonal by Löwdin's method, and our own script averages over energy, so counts and shares are approximate.", "A shell's centre is the mean energy of the middle 80% of its filled states, over all its element's atoms, and its marks are the means around their 10% and 90% points. Its count includes its share of the bonds, so a formally empty shell has one too.", "Energies are from the valence-band top, and states are counted down to −17 eV. A shell may have gaps between its marks, so its centre is a mean and needn't be a level. Weight in a distant band can pull a mark far out, and the centre too.", "The shares of the highest filled and the lowest empty state are means over any states that are degenerate with them. Those within 0.3 eV can differ, since a flatter band nearby can outweigh that state.", "The rest of the states lies in shells that aren't named, such as most elements' outer s, or in no orbital, as between the atoms. Most metals' empty p shells aren't projected on, so their neighbours' counts and shares take in part of that weight.", "The empty d shell of Cs isn't projected on, so the other atoms' shares take in part of that weight.", "These states are calculated without spin–orbit coupling, which would split Cs 5p and Hf 5d.", "The remaining notes are on the crystal's structure and ground state.", "The gap in r²SCAN+rVV10 is typically 20 to 30% too narrow, by our tests."], "values": {"filled_shells": {"Cs 5p": {"electrons_per_atom": 6.0, "centre_eV": -7.86, "lower_mark_eV": -8.2, "upper_mark_eV": -7.4}, "Hf 5d": {"electrons_per_atom": 2.6, "centre_eV": null, "lower_mark_eV": null, "upper_mark_eV": -1.3}, "S 3p": {"electrons_per_atom": 4.7, "centre_eV": -2.29, "lower_mark_eV": -4.3, "upper_mark_eV": -0.5}}, "shares_within_0.3_eV_of_the_valence_band_top_percent": {"S 3p": 95, "Hf 5d": 1, "the rest": 4}, "shares_within_0.3_eV_of_the_conduction_band_bottom_percent": {"Hf 5d": 71, "S 3p": 18, "the rest": 11}, "shares_of_the_highest_filled_state_percent": {"S 3p": 94, "Hf 5d": 2, "the rest": 4}, "shares_of_the_lowest_empty_state_percent": {"Hf 5d": 70, "S 3p": 17, "the rest": 13}}, "structure": {"cell": {"a": 12.811, "b": 14.227, "c": 6.454, "beta": 92.48}, "sites": [["Cs", "8f", 0.1626, 0.0912, 0.3597], ["Hf", "4e", 0, 0.4263, 0.25], ["Hf", "4e", 0, 0.687, 0.25], ["S", "8f", 0.0693, 0.1485, 0.8442], ["S", "8f", 0.1138, 0.4329, 0.9339], ["S", "8f", 0.1134, 0.3185, 0.4413]], "relaxed_in": "r²SCAN+rVV10", "starting_structure": "a calculated one from the Alexandria database"}, "ground_state": {"method": "r²SCAN+rVV10", "program": "our DFT code", "energy_above_hull_meV_per_atom": 19, "magnetic_order": "none"}, "notes_on_the_results": {"notes": ["Part of Hf 5d lies far down, among the s bands, which pull its lower mark down to −11.5 eV, and can pull its centre too, which comes out at −3.60 eV, so neither is given as a value.", "The highest energy at which Cs 5p holds most of the states is −7.59 eV, and the next band begins 2.95 eV above that."]}, "run_times": {"this_property": ["Our DFT code, r²SCAN+rVV10 single point with density of states (20 atoms, 36 k-points, 324-point k-mesh for the density of states): 2.0 min on 16 vCPUs (Intel Xeon)."]}}